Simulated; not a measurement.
{"formula": "Mn3Si", "space_group": "Fm-3m", "property": "vacancy", "of": {"defect": "Mn vacancy", "charge": 0}, "method": {"name": "r²SCAN supercell, relaxed in a fixed cell", "program": "dft", "known_error": "In 25 pure metals the vacancy's energy was 0.3 eV from the measured one on average and up to 1.1 eV off; no alloy or metallic compound was checked, and of magnetic compounds only two oxides, whose O vacancies were 0.3 and 0.9 eV too high."}, "notes": ["An element's sites are numbered in the order in which the structure lists them.", "The remaining notes are on the crystal's structure and ground state.", "A real form can lie above another if it is made at high pressure or temperature. DFT can also misrank two forms, as r²SCAN puts rutile above anatase, and hcp Co above bcc.", "r²SCAN can give a metal moments that are too large, or that the real one lacks, and can choose the wrong order.", "r²SCAN's large moments on Mn made several metals' volumes over 5% too large in our tests."], "caution": "The crystal's structure or ground state is in some doubt; see the notes after the results.", "structure": {"cell": {"a": 5.645}, "sites": [["Mn", "4a", 0, 0, 0], ["Mn", "8c", 0.25, 0.25, 0.25], ["Si", "4b", 0.5, 0.5, 0.5]], "relaxed_in": "r²SCAN", "starting_structure": "a measured one from the Crystallography Open Database"}, "values": {"formation_energy_with_its_atom_put_in_its_element_eV": null, "element_as": null, "change_of_net_moment_muB": null}, "ground_state": {"method": "r²SCAN", "program": "dft", "energy_above_hull_meV_per_atom": 80, "magnetic_order": "ferrimagnetic"}, "notes_on_the_results": {"notes": ["Its energy isn't settled. It changes the moments of atoms over 5.6 Å away by up to 0.3 μB, so the supercell has left the crystal's magnetic state. In a supercell of 64 atoms that repeats every 9.8 Å, the calculation gave 0.06 eV for the vacancy on Mn2, against antiferromagnetic δ-Mn (space group Im-3m, lower in r²SCAN than its usual form). The cell's net moment changed by −1.00 μB. A lone vacancy's energy in this crystal may be very different, so nothing here counts as a value. A learned potential (PET-OMat) gave DFT its first guess.", "The remaining notes are on the crystal's structure and ground state.", "The crystal lies 80 meV per atom above another structure of this formula, one from our own calculations in space group I4/mmm."]}, "run_times": {"this_property": ["The learned potential PET-OMat, relaxations of a supercell with a vacancy (63 atoms, 2 defect positions): 29 s on 16 vCPUs (AMD EPYC).", "r²SCAN relaxation in a fixed cell, 3 runs (3×3×3 k-mesh, spin-polarised): from 36 s (63 atoms, 4 steps) to 87 s (63 atoms, 5 steps) on 16 vCPUs (AMD EPYC), summing to 3.2 min.", "r²SCAN single point, 2 runs (4 atoms, spin-polarised): 6 s (432 k-points) and 11 s (3,456 k-points) on 4 vCPUs (AMD EPYC).", "r²SCAN single point, 3 runs (63 atoms, spin-polarised): from 27 s (3×3×3 k-mesh) to 4.3 min (6×6×6 k-mesh) on 16 vCPUs (AMD EPYC), summing to 5.6 min.", "Together these used 2.5 vCPU-hours.", "Its runs, timed or not, include those on the perfect crystal, but not any shared ones behind its element's energy."]}}